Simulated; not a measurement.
{"formula": "PdTiTeO6", "space_group": "P-31c", "property": "effective masses", "method": {"name": "r²SCAN without spin–orbit coupling or phonons, as the bare bands' conductivity masses, averaged over each edge's carriers at 300 K", "program": "The DFT code and BoltzTraP2 26.3.1"}, "notes": ["A carrier's mass is the harmonic mean over directions.", "The distance to the next band is the least at one k-point, among the states within 0.1 eV of the edge.", "Spin–orbit coupling on its heavy atoms can change the masses markedly.", "The moments are held in their order, which a real crystal may have lost at 300 K. Another order, even of nearly the same energy, can halve or double a heavy mass.", "Coordinates of k are in the reciprocal axes of the conventional cell.", "The remaining notes are on the crystal's structure and ground state.", "A non-collinear magnetic order, of which none was calculated, may be lower.", "r²SCAN can choose the wrong magnetic order, or give one to a crystal that really has none."], "caution": "Some of these results are doubtful; see the notes after them.", "structure": {"cell": {"a": 5.151, "c": 9.204}, "sites": [["Pd", "2b", 0, 0, 0], ["Ti", "2c", "1/3", "2/3", 0.25], ["Te", "2d", "2/3", "1/3", 0.25], ["O", "12i", 0.0053, 0.3672, 0.6363]], "relaxed_in": "r²SCAN", "starting_structure": "a calculated one from the Alexandria database"}, "values": {"electron_mass_mₑ": 9.6, "electron_masses_by_direction_mₑ": {"in the ab plane": 7.4, "along c": 24}, "electron_density_of_states_mass_mₑ": 21, "effective_density_of_conduction_states_at_300_K_per_cm3": 2.5e+21, "conduction_bottom_at": "near k = (0.29, −0.11, 0.37)", "distance_to_the_next_conduction_band_of_its_spin_eV": 0.06, "hole_mass_mₑ": 5.2, "hole_masses_by_direction_mₑ": {"in the ab plane": 4.1, "along c": 12}, "hole_density_of_states_mass_mₑ": 8.0, "effective_density_of_valence_states_at_300_K_per_cm3": 5.6e+20, "valence_top_at": "L", "distance_to_the_next_valence_band_of_its_spin_eV": 0.19}, "ground_state": {"method": "r²SCAN", "program": "dft", "energy_above_hull_meV_per_atom": 58, "magnetic_order": "antiferromagnetic"}, "notes_on_the_results": {"notes": ["The gap of these bands, 1.66 eV, is well under HSE06's, 3.10, so their edges may be other states than the real ones, or have other shapes.", "The remaining notes are on the crystal's structure and ground state.", "Without a U, the gap in r²SCAN of a compound with moments on an open d shell can be several times too narrow."], "on_the_method": {"known_error": "We have no test on magnets or on bands as narrow as its electrons' and holes', whose masses depend strongly on the functional, and whose real carriers often hop as small polarons."}}, "run_times": {"this_property": ["r²SCAN single point with band energies, 6 runs (18 atoms, 196 k-points, spin-polarised): from 10 s (bands at 1 k-point) to 47 s (bands at 320 k-points) on 16 vCPUs (AMD EPYC), summing to 2.7 min.", "BoltzTraP2, band interpolation and Boltzmann transport (18 atoms, 14 bands, 316 irreducible k-points): 10 s on 4 vCPUs (Intel Xeon).", "Together these used 44 vCPU-minutes."]}}